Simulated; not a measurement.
{"formula": "PrFe4P12", "space_group": "Im-3", "property": "relaxed structure and ground state", "method": {"name": "LAK", "program": "VASP 6.6.1", "in_general": "The crystal is relaxed with density functional theory in VASP, a plane-wave PAW code, using LAK, a meta-GGA functional, with spin. DFT starts from a learned potential's guess (PET-MAD or PET-OMat) where that lies near the starting structure, and from the starting structure too where the guess goes far. A few collinear magnetic orders are tried wherever a moment survives, and the relaxation keeps the starting symmetry unless such an order lowers it. All this is at 0 K, for perfectly ordered crystals, without zero-point energy, spin–orbit coupling, a Hubbard U or long-range dispersion forces. VASP gives the energies, forces and stresses, and our own optimiser moves the atoms and the cell, with the stress corrected for the finite cutoff.", "caveats": ["Holding 4f in the core can leave false steps in formation energy against La and Lu, which keep it in the valence. We haven't measured them in LAK. A frozen 4f shell overstates the lanthanides' contraction. In our r²SCAN tests against measured cells, insulators' volumes were typically 2% too large with Pr or Nd and 1 to 2% too small with Dy to Tm, against 0.5% too large with Y, La or Lu.", "Our PAW files hold the 4f electrons of Pr in the core, as those of a trivalent ion, so its 4f moments and levels are left out unless a method treats that shell by name."]}, "notes": ["Pr is calculated as trivalent, with its 4f electrons held in the core, so their moment and levels are left out.", "Holding 4f in the core can leave false steps in formation energy against La and Lu, which keep it in the valence. We haven't measured them in LAK. A frozen 4f shell overstates the lanthanides' contraction. In our r²SCAN tests against measured cells, insulators' volumes were typically 2% too large with Pr or Nd and 1 to 2% too small with Dy to Tm, against 0.5% too large with Y, La or Lu."], "values": {"volume_Å3_per_atom": 14.3, "density_g_per_cm3": 5.03, "formation_energy_eV_per_atom": -0.292, "band_gap_eV": 0.0, "magnetic_order_without_4f_moments": "ferromagnetic", "net_spin_moment_without_4f_moments_μB_per_formula_unit": 0.61, "largest_atomic_spin_moment_without_4f_moments_μB": 0.18}, "structure": {"cell": {"a": 7.863}, "sites": [["Pr", "2a", 0, 0, 0], ["Fe", "8c", 0.25, 0.25, 0.25], ["P", "24g", 0, 0.1473, 0.3553]], "relaxed_in": "LAK", "starting_structure": "a measured one from the Crystallography Open Database", "before_relaxation": {"space_group": "Im-3", "cell": {"a": 7.813}, "sites": [["Pr", "2a", 0, 0, 0], ["Fe", "8c", 0.25, 0.25, 0.25], ["P", "24g", 0, 0.1508, 0.3521]]}}, "measured": ["Measured at an unlisted temperature: a = 7.813 Å (Journal of Alloys and Compounds 323, 516, 2001; COD 1526596). The relaxed volume is 1.9% larger. In the measured cell, the relaxed fractional coordinates put every atom within 0.04 Å of its measured place."], "notes_on_the_results": {"notes": ["Relaxed PrFe₄P₁₂: space group Im-3, 17 atoms in the primitive cell, 14.30 Å³ per atom, 5.03 g/cm³", "Neighbours: Pr has 12 P at 3.02 Å and 8 Fe at 3.40 Å [distorted PrP₁₂ icosahedron]. Fe has 6 P at 2.28 Å and 2 Pr at 3.40 Å [FeP₆ octahedron, angles 82 to 98°]. P has 2 P at 2.28 and 2.32 Å, 2 Fe at 2.28 Å and 1 Pr at 3.02 Å. The shortest Fe–Fe distance is 3.93 Å.", "Formation energy: −0.292 eV per atom, from double hcp Pr (space group P6_3/mmc, with weak antiferromagnetic 5d moments in LAK), ferromagnetic bcc Fe (space group Im-3m) and black P (space group Cmce; measured enthalpies start from red P or else from white P, which lies higher).", "Magnetism: undecided, since the lowest states are too close to rank with confidence. One has opposed spins and no net moment, and the results here are for another, which is ferromagnetic, with a net moment of 0.61 μB per formula unit (μ₀M = 0.029 T). The moments within atomic spheres, whose radii are about 0.4 of each atom's shortest bond and so grow with it, are Pr −0.04, Fe 0.18 μB. DFT often gives a metal weak moments that the real one lacks, so these may not be real. Pr's 4f moment is left out, since its 4f electrons are held in the core.", "This is the lowest state found from ten collinear starts. On the structure relaxed from parallel spins, rougher runs with fewer k-points give the states these energies in meV per Fe, by the share of Fe–Fe pairs that are opposed: parallel, 0; all at 3.93 Å, +2.0; no moments, +2.1. With the full k-points, and relaxed only where that promised a gain, the best other state lies 1.6 meV per Fe higher.", "Band gap (LAK): none, so it is a metal. The density of states at the Fermi level, averaged over about 0.1 eV, is 0.36 per eV per atom. Its spin polarisation is 76%, in favour of the minority spin."]}, "run_times": {"this_calculation": ["VASP, LAK single point, 7 runs (17 atoms): from 5.6 min (3×3×3 k-mesh, spin-polarised, light settings) to 15 min (108 k-points, spin-polarised, light settings) on 4 vCPUs (Intel Xeon), summing to 79 min.", "VASP, LAK single point, 9 runs (spin-polarised): from 6.0 min (17 atoms, 6×6×6 k-mesh) to 24 min (34 atoms, 54 k-points, light settings) on 16 vCPUs, summing to 2.0 h.", "The learned potential PET-OMat, finite-difference Hessian to precondition DFT's relaxation, 2 runs (17 atoms): 7 to 13 s each on 4 vCPUs (AMD EPYC).", "VASP, LAK relaxation, 2 runs (17 atoms): 14 min (5×5×5 k-mesh, spin-polarised, 4 steps) and 16 min (6×6×6 k-mesh, 3 steps) on 16 vCPUs.", "VASP, LAK single point with band energies (17 atoms, 6×6×6 k-mesh, bands at 35 k-points, spin-polarised): 21 min on 16 vCPUs (Intel Xeon).", "Together these used 51 vCPU-hours."]}}